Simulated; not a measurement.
{"formula": "C5H8N6OS2", "space_group": "P-1", "property": "electric field gradients and quadrupole couplings", "method": {"name": "r²SCAN+rVV10", "program": "dft", "known_error": "In our tests on 74 crystals, 83 quadrupole couplings of various elements lay typically 10% from the measured ones, and within 25% four times in five, though small ones can be far off."}, "notes": ["The gradients are for atoms at rest. Vzz is the tensor's principal value of largest size. A coupling is the size of eQVzz/h, for the isotope's tabulated quadrupole moment Q (Stone, IAEA, INDC(NDS)-0833, 2021). A site's number counts its element's sites in the structure's order.", "Our tests had no ²H, and no ¹⁴N in a molecule. Where water or a CH₃, NH₃ or NH₄ group turns, a measured coupling is an average, and can be far smaller.", "The remaining notes are on the crystal's structure and ground state.", "In a crystal of molecules, the gap in r²SCAN+rVV10 was typically 35 to 45% narrower than by G₀W₀ in our tests."], "caution": "Some of these results are doubtful; see the notes after them.", "structure": {"cell": {"a": 4.608, "b": 7.055, "c": 14.679, "alpha": 97.95, "beta": 91.83, "gamma": 98.35}, "sites": [["C", "2i", 0.0157, 0.2695, 0.1469], ["C", "2i", 0.2139, 0.8061, 0.3082], ["C", "2i", 0.2331, 0.9832, 0.1674], ["C", "2i", 0.3113, 0.8328, 0.2167], ["C", "2i", 0.4295, 0.7221, 0.5148], ["H", "2i", -0.0175, 0.1074, 0.2606], ["H", "2i", 0.0656, 0.7867, 0.9238], ["H", "2i", 0.073, 0.549, 0.4382], ["H", "2i", 0.1468, 0.6515, 0.8192], ["H", "2i", 0.2206, 0.3688, 0.145], ["H", "2i", 0.1837, 0.1196, 0.437], ["H", "2i", 0.2289, 0.161, 0.5571], ["H", "2i", 0.4818, 0.5949, 0.321], ["O", "2i", 0.0233, 0.8954, 0.3434], ["N", "2i", 0.058, 0.112, 0.1969], ["N", "2i", 0.2581, 0.6499, 0.438], ["N", "2i", 0.3105, 0.1774, 0.4945], ["N", "2i", 0.347, 0.6829, 0.3526], ["N", "2i", 0.3551, 0.9803, 0.0859], ["N", "2i", 0.4839, 0.7219, 0.1711], ["S", "2i", 0.3027, 0.6835, 0.6195], ["S", "2i", 0.4557, 0.1995, 0.926]], "relaxed_in": "r²SCAN+rVV10", "starting_structure": "a measured one from the Crystallography Open Database"}, "values": {"sites": {"C1": {"Vzz_1e21_V_per_m2": 3.17, "asymmetry": 0.05}, "C2": {"Vzz_1e21_V_per_m2": 3.28, "asymmetry": 0.57}, "C3": {"Vzz_1e21_V_per_m2": 1.83, "asymmetry": 0.55}, "C4": {"Vzz_1e21_V_per_m2": -0.8, "asymmetry": 0.14}, "C5": {"Vzz_1e21_V_per_m2": 2.87, "asymmetry": 0.51}, "H1": {"Vzz_1e21_V_per_m2": 3.45, "asymmetry": 0.2, "isotope": "2H", "quadrupole_coupling_size_MHz": 0.238, "highest_NQR_line_MHz": 0.191}, "H2": {"Vzz_1e21_V_per_m2": 2.71, "asymmetry": 0.08, "isotope": "2H", "quadrupole_coupling_size_MHz": 0.187, "highest_NQR_line_MHz": 0.144}, "H3": {"Vzz_1e21_V_per_m2": 2.88, "asymmetry": 0.26, "isotope": "2H", "quadrupole_coupling_size_MHz": 0.199, "highest_NQR_line_MHz": 0.162}, "H4": {"Vzz_1e21_V_per_m2": 2.79, "asymmetry": 0.08, "isotope": "2H", "quadrupole_coupling_size_MHz": 0.193, "highest_NQR_line_MHz": 0.148}, "H5": {"Vzz_1e21_V_per_m2": 2.67, "asymmetry": 0.07, "isotope": "2H", "quadrupole_coupling_size_MHz": 0.185, "highest_NQR_line_MHz": 0.142}, "H6": {"Vzz_1e21_V_per_m2": 3.39, "asymmetry": 0.18, "isotope": "2H", "quadrupole_coupling_size_MHz": 0.234, "highest_NQR_line_MHz": 0.187}, "H7": {"Vzz_1e21_V_per_m2": 3.16, "asymmetry": 0.18, "isotope": "2H", "quadrupole_coupling_size_MHz": 0.218, "highest_NQR_line_MHz": 0.173}, "H8": {"Vzz_1e21_V_per_m2": 3.36, "asymmetry": 0.19, "isotope": "2H", "quadrupole_coupling_size_MHz": 0.232, "highest_NQR_line_MHz": 0.185}, "O": {"Vzz_1e21_V_per_m2": -14.5, "asymmetry": 0.4, "isotope": "17O", "quadrupole_coupling_size_MHz": 8.97, "highest_NQR_line_MHz": 2.61}, "N1": {"Vzz_1e21_V_per_m2": -9.14, "asymmetry": 0.3, "Vzz_axis": "at 87° to the line to its nearest atom, an H", "isotope": "14N", "quadrupole_coupling_size_MHz": 4.52, "highest_NQR_line_MHz": 3.73}, "N2": {"Vzz_1e21_V_per_m2": -11.9, "asymmetry": 0.68, "Vzz_axis": "at 87° to the line to its nearest atom, an H", "isotope": "14N", "quadrupole_coupling_size_MHz": 5.86, "highest_NQR_line_MHz": 5.39}, "N3": {"Vzz_1e21_V_per_m2": -6.64, "asymmetry": 0.42, "Vzz_axis": "at 90° to the line to its nearest atom, an H", "isotope": "14N", "quadrupole_coupling_size_MHz": 3.28, "highest_NQR_line_MHz": 2.81}, "N4": {"Vzz_1e21_V_per_m2": -11.0, "asymmetry": 0.65, "Vzz_axis": "at 87° to the line to its nearest atom, an H", "isotope": "14N", "quadrupole_coupling_size_MHz": 5.44, "highest_NQR_line_MHz": 4.96}, "N5": {"Vzz_1e21_V_per_m2": -6.16, "asymmetry": 0.91, "Vzz_axis": "at 45° to its shortest bond (to C)", "isotope": "14N", "quadrupole_coupling_size_MHz": 3.05, "highest_NQR_line_MHz": 2.98}, "N6": {"Vzz_1e21_V_per_m2": -8.03, "asymmetry": 0.06, "Vzz_axis": "at 46° to its shortest bond (to C)", "isotope": "14N", "quadrupole_coupling_size_MHz": 3.97, "highest_NQR_line_MHz": 3.03}, "S1": {"Vzz_1e21_V_per_m2": 22.5, "asymmetry": 0.38, "isotope": "33S", "quadrupole_coupling_size_MHz": 37.7, "highest_NQR_line_MHz": 19.3}, "S2": {"Vzz_1e21_V_per_m2": 22.2, "asymmetry": 0.42, "isotope": "33S", "quadrupole_coupling_size_MHz": 37.3, "highest_NQR_line_MHz": 19.2}}}, "ground_state": {"method": "r²SCAN+rVV10", "program": "dft", "energy_above_hull_meV_per_atom": 181, "magnetic_order": "none"}, "notes_on_the_results": {"notes": ["By Löwdin's projections, N1's p orbital along the axis of Vzz holds 1.65 electrons, and the two across it 1.22 each on average; N2's p orbital along the axis of Vzz holds 1.66 electrons, and the two across it 1.16 each on average; N4's p orbital along the axis of Vzz holds 1.66 electrons, and the two across it 1.17 each on average. These counts move charge from anions to cations, so they compare only between sites with like neighbours, and to about 0.03 electron. In our tests such counts followed large changes of a gradient, but not always those of about 10%.", "Where the asymmetry is near 1, Vzz's sign and axis say little.", "The remaining notes are on the crystal's structure and ground state.", "Its volume ends 6% smaller than in the measured structure from which it began. The calculation leaves out thermal and zero-point expansion."]}, "run_times": {"this_property": ["r²SCAN+rVV10 single point with electric field gradients (44 atoms, 96 k-points): 27 s on 16 vCPUs (AMD EPYC).", "r²SCAN+rVV10 single point (44 atoms, 96 k-points): 35 s on 16 vCPUs (AMD EPYC).", "Together these used 17 vCPU-minutes."]}}